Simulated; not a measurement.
{"conductor": "TiSi2 (C54)", "space_group": "Fddd", "boundary": "(131) twin boundary", "disorientation_deg": 67, "guest": "Ru in place of Si", "series": ["The resistance that guests add to the (131) twin boundary of TiSi2 (C54)", "The resistance that Ru adds to conductors' grain boundaries"], "method": "Landauer transmission at zero bias between two semi-infinite perfect crystals, from plane-wave PAW DFT in our DFT code, in r²SCAN, PBEsol and LAK (the meta-GGA of Lebeda, Aschebrock and Kümmel), all on one structure. The junction's potential comes from a slab of 132 atoms, with about 15 Å or more of each crystal, k-points that span 38 Å or more, a Gaussian smearing of 0.1 eV and no search for lower electronic states. Each crystal's potential comes from a bulk run of its own. The plane waves fade out smoothly around 450 eV in r²SCAN, 360 eV in PBEsol and 570 eV in LAK. The conductance per area, G, is averaged over the electrons' energies at 300 K, with the atoms at rest, and is summed over 844 inequivalent k-points in r²SCAN, which the program refined. With G₁ and G₂ the perfect crystals' ballistic conductances, the specific resistance is 1/G − (1/G₁ + 1/G₂)/2, a formula that takes the arriving electrons' directions to be randomised. 1 fΩ m² is 10⁻¹⁵ Ω m². Those sizes and methods are of the cell with 2.74 guests per nm². The clean boundary has the same cutoffs, in its own repeat.", "structure_found_by": "The clean boundary is flat, ordered and at 0 K. 1,175 trials on interatomic potentials, ranked by the learned potential PET-MAD, proposed its forms, at the crystal's own composition. r²SCAN relaxed the best in a periodic bicrystal, whose boundaries are about 14 Å apart, and this is the lowest that ended soundly, or the simplest that ties with it. It was then set between two perfect crystals at r²SCAN's lattice, which were held at the offset of that bicrystal's grains, and r²SCAN relaxed the 21 Å between them again, in a slab with about 7 Å or more of each. At 1.37 guests per nm², a learned potential proposed the guest's sites, r²SCAN relaxed 6 of them, and the lowest sound one was taken. Each denser cell starts from that site in a smaller repeat, with no new search, so it needn't be the lowest form at its coverage, and whether it would form wasn't calculated. Every cell was relaxed as a bicrystal with guests at one of its two boundaries, whose grains could part and slide, and then between perfect crystals as the clean one was. The guests are an ordered array, and not a random one. The dilute guest had no moment over 0.1 μB, so no cell has spin.", "tests": "On 15 ordered grain boundaries in 11 conductors, 25 Å of each crystal in the slab changed the resistance by at most 0.5%. Relaxing a region about 10 Å thicker around each of those boundaries changed its resistance by at most 2%. As a second code, SIESTA with TBtrans repeated 200 of our smaller ordered boundaries in PBEsol, on the same structures and by the same formula. Of those, 95 had a guest, and 183 were drawn at random. It gave no result on 2 more. Our DFT code's whole resistance differed from SIESTA's by a median 1.3%, and by at most 20%. In seven null tests, in which the guest was the host's own atom in a shaken supercell, the resistance came within 1.5% of the clean boundary's, and our margin for a real change is twice that. Without the refined run, what the guests add in the main method moved by a median 0.2% of the clean boundary's resistance, and by at most 3%, in 51 cells of 19 cases. A null test at copper's coherent twin was then 3.6% off, so without that run the margin is 7% at a boundary that reflects under a tenth.", "lab_check": "We found no usable measurement of what a known amount of an impurity adds to a boundary's resistance. On elemental metals' clean boundaries this method missed its lab check, as in earlier studies, since real polycrystals resisted up to several times as much.", "the_dilute_site": {"about": "In r²SCAN, PBEsol and RPBE, on r²SCAN's structures, scaled to each method's lattice, at a fixed length and at 0 K. A negative energy favours the boundary over the guest's lowest such site in the bulk. In 20 tests, twice the area moved such an energy by about 0.04 eV on average (3 to 6% of the mean size), and by 0.2 eV at most. The lab check above isn't of these energies.", "sort": "in place of Si", "distance_from_the_boundary's_plane_A": 0.59, "segregation_energy_eV": {"r²SCAN": -1.44, "PBEsol": -1.42, "RPBE": -1.34}}, "by_coverage": [{"guests_per_nm2": 1.37, "guests'_spacing_along_their_rows_and_between_those_A": [8.3, 8.8], "doubts": ["Some of these results are doubtful; see the notes after them."], "results": {"r²SCAN": {"specific_resistance_fOhm_m2": 2.04, "conductance_per_fOhm_m2": 0.2745, "perfect_crystal's_ballistic_conductance_per_fOhm_m2": 0.624, "percent_of_channels_reflected": 56.0, "program's_estimate_of_the_k_sum's_error_in_the_conductance_percent": 0.7}, "PBEsol": {"specific_resistance_fOhm_m2": 2.03, "conductance_per_fOhm_m2": 0.2753, "perfect_crystal's_ballistic_conductance_per_fOhm_m2": 0.623, "percent_of_channels_reflected": 55.8, "program's_estimate_of_the_k_sum's_error_in_the_conductance_percent": 0.7}, "LAK": {"specific_resistance_fOhm_m2": 2.01, "conductance_per_fOhm_m2": 0.2773, "perfect_crystal's_ballistic_conductance_per_fOhm_m2": 0.628, "percent_of_channels_reflected": 55.9, "program's_estimate_of_the_k_sum's_error_in_the_conductance_percent": 0.7}}, "clean_boundary's_specific_resistance_fOhm_m2": {"r²SCAN": 1.94, "PBEsol": 1.92, "LAK": 1.91}, "added_resistance_fOhm_m2": {"r²SCAN": 0.1, "PBEsol": 0.11, "LAK": 0.11}, "added_as_percent_of_the_clean": {"r²SCAN": 5, "PBEsol": 6, "LAK": 6}, "agreement": "All 3 methods with a value have it raise the resistance, by 5% to 6%.", "in_r²SCAN": {"guest's_neighbours_within_1.25_times_its_shortest_bonds_A": {"Si": [2.41, 2.47, 2.48, 2.53, 2.55, 2.84, 2.93], "Ti": [2.53, 2.61, 2.86, 2.98]}, "widening_over_the_clean_boundary_A": -0.02, "grains'_slide_from_the_start_A": 0.11, "largest_change_in_a_distance_under_3.5_A_from_the_start_A": 0.06, "guest's_Bader_charge_e": -1.04}, "notes_on_the_results": {"doubts": ["In r²SCAN and PBEsol and LAK this cell or the clean one lacks the second, refined self-consistent run, so their difference is less sure."]}}, {"guests_per_nm2": 2.74, "guests'_spacing_along_their_rows_and_between_those_A": [4.9, 7.5], "doubts": ["Some of these results are doubtful; see the notes after them."], "results": {"r²SCAN": {"specific_resistance_fOhm_m2": 2.03, "conductance_per_fOhm_m2": 0.2757, "perfect_crystal's_ballistic_conductance_per_fOhm_m2": 0.624, "percent_of_channels_reflected": 55.8, "program's_estimate_of_the_k_sum's_error_in_the_conductance_percent": 0.8}, "PBEsol": {"specific_resistance_fOhm_m2": 1.98, "conductance_per_fOhm_m2": 0.2789, "perfect_crystal's_ballistic_conductance_per_fOhm_m2": 0.623, "percent_of_channels_reflected": 55.3, "program's_estimate_of_the_k_sum's_error_in_the_conductance_percent": 0.8}, "LAK": {"specific_resistance_fOhm_m2": 2.0, "conductance_per_fOhm_m2": 0.2784, "perfect_crystal's_ballistic_conductance_per_fOhm_m2": 0.629, "percent_of_channels_reflected": 55.7, "program's_estimate_of_the_k_sum's_error_in_the_conductance_percent": 0.7}}, "clean_boundary's_specific_resistance_fOhm_m2": {"r²SCAN": 1.94, "PBEsol": 1.92, "LAK": 1.91}, "added_resistance_fOhm_m2": {"r²SCAN": 0.08, "PBEsol": 0.06, "LAK": 0.09}, "added_as_percent_of_the_clean": {"r²SCAN": 4, "PBEsol": 3, "LAK": 5}, "agreement": "All 3 methods with a value have it raise the resistance, by 3% to 5%.", "in_r²SCAN": {"guest's_neighbours_within_1.25_times_its_shortest_bonds_A": {"Si": [2.46, 2.49, 2.5, 2.51, 2.53, 2.74, 2.8], "Ti": [2.63, 2.71, 2.9, 3.02]}, "widening_over_the_clean_boundary_A": 0.05, "grains'_slide_from_the_start_A": 0.35, "largest_change_in_a_distance_under_3.5_A_from_the_start_A": 0.63, "guest's_Bader_charge_e": -0.98}, "notes_on_the_results": {"doubts": ["From its start at the searched site the grains slid by 0.3 Å, and neighbours' distances changed by up to 0.6 Å. So the boundary has changed its form, and the added resistance includes that.", "In r²SCAN and PBEsol and LAK this cell or the clean one lacks the second, refined self-consistent run, so their difference is less sure."]}}], "the_boundary": {"about": "In r²SCAN, for the clean boundary in the periodic bicrystal. A bond joins unlike atoms within 3.47 Å. An atom is disturbed if its neighbours lie, as a root mean square, over a tenth of the shortest bond from their places in either grain.", "lattice_constants_A": [4.779, 8.228, 8.521], "energy_J_m2": 0.543, "excess_volume_A3_per_A2": -0.03, "repeat's_area_A2": 36.6, "the_boundary's_plane_is": "no mirror or glide plane", "disturbed_atoms_per_nm2": 32.8, "net_bonds_missing_per_nm2": 2.7, "shortest_distances_A": {"bicrystal": {"Si–Si": 2.42, "Si–Ti": 2.49, "Ti–Ti": 3.11}, "bulk": {"Si–Si": 2.52, "Si–Ti": 2.55, "Ti–Ti": 3.19}}}, "structure_at_2.74_guests_per_nm2": {"guest's_place_among_the_atoms_between_counted_from_0": 30, "repeat_in_the_plane_A": [[4.885, 0.0, 0.0], [1.3787, 7.4844, 0.0]], "lower_crystal": {"fills_the_heights_below_A": 2.975, "vectors_A": [[-4.885, 0.0, 0.0], [-1.3787, -7.4844, 0.0], [-2.5475, -3.482, 2.2912]], "atoms_A": [["Ti", 2.498, 3.422, 12.426], ["Ti", 3.772, 4.033, 9.562], ["Si", 5.046, 3.908, 5.581], ["Si", 5.046, 5.378, 7.815], ["Si", 3.772, 2.506, 7.242], ["Si", 3.772, 5.559, 11.882]]}, "atoms_between_A": [["Si", 3.876, 4.859, 3.238], ["Ti", 5.047, 2.382, 3.261], ["Si", 2.706, 7.39, 3.295], ["Si", 1.434, 5.992, 4.956], ["Ti", 2.603, 3.512, 4.984], ["Si", 3.77, 1.039, 5.012], ["Si", 1.328, 1.374, 5.524], ["Ti", 3.877, 6.381, 5.548], ["Si", 5.047, 3.908, 5.577], ["Si", 3.771, 2.509, 7.241], ["Ti", 0.055, 0.032, 7.279], ["Si", 2.6, 5.039, 7.298], ["Si", 5.046, 5.377, 7.814], ["Ti", 1.327, 2.906, 7.847], ["Si", 2.497, 0.424, 7.87], ["Si", 2.609, 6.492, 9.527], ["Ti", 3.775, 4.033, 9.564], ["Si", 4.948, 1.556, 9.588], ["Si", 2.5, 1.902, 10.093], ["Ti", 5.054, 6.901, 10.126], ["Si", 1.33, 4.401, 10.165], ["Ti", 1.239, 0.55, 11.836], ["Si", 3.779, 5.591, 11.92], ["Si", 4.902, 3.047, 11.946], ["Si", 1.347, 5.869, 12.337], ["Si", 3.678, 0.952, 12.371], ["Ti", 2.453, 3.431, 12.458], ["Si", 3.76, 7.045, 14.082], ["Ti", 4.937, 4.645, 14.177], ["Si", 1.042, 2.124, 14.177], ["Ru", 6.219, 7.37, 14.354], ["Si", 2.493, 4.915, 14.739], ["Ti", 3.491, 2.095, 14.819], ["Ti", 1.3, 0.865, 16.499], ["Si", 4.946, 3.326, 16.547], ["Si", 3.821, 5.794, 16.575], ["Si", 3.746, 0.377, 16.888], ["Ti", 1.366, 5.462, 17.016], ["Si", 2.494, 3.022, 17.09], ["Si", 4.946, 1.842, 18.716], ["Si", 2.62, 6.798, 18.802], ["Ti", 3.784, 4.312, 18.825], ["Si", 5.068, 6.457, 19.299], ["Ti", 2.508, 1.457, 19.323], ["Si", 1.338, 3.924, 19.385], ["Si", 2.612, 5.33, 21.034], ["Ti", 0.064, 0.314, 21.053], ["Si", 3.778, 2.788, 21.095], ["Si", 1.333, 2.454, 21.603], ["Ti", 5.052, 4.93, 21.633], ["Si", 3.886, 7.414, 21.655], ["Si", 3.78, 1.32, 23.325], ["Ti", 2.615, 3.801, 23.35], ["Si", 1.442, 6.276, 23.377]], "upper_crystal": {"fills_the_heights_above_A": 23.638, "vectors_A": [[4.885, 0.0, 0.0], [1.3787, 7.4844, 0.0], [2.5475, 3.482, 2.2912]], "atoms_A": [["Ti", 3.886, 4.409, 26.216], ["Ti", 2.613, 3.799, 23.352], ["Si", 1.339, 3.923, 19.371], ["Si", 1.339, 2.453, 21.605], ["Si", 2.613, 5.325, 21.032], ["Si", 2.613, 2.272, 25.672]]}}, "run_times": ["r²SCAN relaxation between two leads, in our DFT code (90 atoms): 16 s on one H200.", "r²SCAN relaxation of a bicrystal and its third vector, in our DFT code, 2 runs (144 atoms): 185 to 300 s each on 32 vCPUs (AMD EPYC 9755, Intel Xeon).", "r²SCAN relaxation between two leads, in our DFT code, 2 runs (90 to 180 atoms): 16 to 22 s each on one H100.", "r²SCAN transmission in our DFT code (264 atoms): 4,305 s on 32 vCPUs (AMD EPYC 9755).", "PBEsol transmission in our DFT code (264 atoms): 3,587 s on 32 vCPUs (AMD EPYC 9755).", "LAK transmission in our DFT code, 2 runs (132 to 264 atoms): 2,499 to 6,029 s each on 32 vCPUs (AMD EPYC 9755, Intel Xeon).", "r²SCAN transmission in our DFT code, 2 runs (132 atoms): 93 to 102 s each on one H100.", "PBEsol transmission in our DFT code, 2 runs (132 atoms): 87 to 90 s each on one H100.", "r²SCAN relaxation of a bicrystal and its third vector, in our DFT code, 2 runs (72 atoms): 118 to 125 s each on 16 vCPUs (AMD EPYC 9755, Intel Xeon Platinum 8375C).", "LAK transmission in our DFT code (132 atoms): 124 s on one H100."]}